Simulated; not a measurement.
{"material": "amorphous Al₉₃Hf₇ oxide", "nominal_atomic_percent": {"Al": 36.69, "Hf": 2.76, "O": 60.55}, "how_its_cells_were_made": "The learned potential PET-MAD-S 1.6 cooled 6 melts of about 99 atoms (starting temperature 3100 to 3500 K) at 68 to 76 K/ps, with its pressure corrected to DFT's, to 45% of their starting temperature, and then to 300 K in a few ps. VASP, in r²SCAN+rVV10 without spin, then relaxed each glass's atoms and volume at 0 K. Springs kept the hot anions from pairing. So fast a quench leaves more disorder than a real glass has, and the composition may really crystallise or unmix.", "cells": 6, "density": {"method": "The volume that VASP's r²SCAN+rVV10 gave after the learned potential's quench.", "known_error": "It was 4% from the measured density (root mean square) in 45 oxide glasses and dense films.", "g_per_cm3": 3.78}, "thermal_conductivity": {"method": "Calculated by the harmonic theory of Allen and Feldman, in r²SCAN+rVV10 without spin, by our plane-wave PAW DFT code. That relaxed each cell's atoms again at its volume, to 0.003 eV/Å, and found its force constants by perturbation theory, at 500 eV and Γ. They were interpolated to 4×4×4 wavevectors, with the long-ranged forces of the Born charges. A mode's diffusivity sums its couplings to the others by the heat flux, and we gave that sum's delta function a Gaussian's standard deviation of 1.5 to 1.6 meV, which is four spacings of the lower half of the modes. The modes have Bose–Einstein statistics, and the structure is frozen at every temperature. Anharmonicity, the long free paths of sound waves, any electrons' heat and a film's interfaces are left out.", "known_error": "It usually reads low, and it failed its check on films. For about 55 bulk oxide glasses at room temperature, it gave a median 0.8 of the measured value, and 0.65 to 1.1 for eight in ten. About a quarter of those were measured as diffusivities, which we multiplied by our own heat capacities. For 19 oxide and nitride films the median was 0.8 too, but that range was 0.5 to 1.6, and it predicted the changes between one laboratory's films no better than assuming none. In–Zn and In–Ga–Zn oxides read 0.45 to 0.75, and no oxide of Hf or Zr could be checked. Other temperatures are nearly unchecked, and the cold values can be much lower still, as Si₃N₄'s was at 100 K.", "numerical_tests": "In tests on three to fourteen oxide cells each, other k-points, a higher cutoff or HSE06 moved the value at 300 K by under 2%. Twice the atoms moved Al₂O₃'s by 2%, and SiO₂'s by −1 ± 8%. VASP's force constants, with our own sum, agreed within 3% in two cells.", "at_300_k_w_per_m_k": 1.36, "its_standard_error_over_the_cells": 0.03, "by_cell_at_300_k_w_per_m_k": {"1": 1.46, "2": 1.38, "3": 1.38, "4": 1.35, "5": 1.36, "6": 1.23}, "thermal_diffusivity_at_300_k_mm2_per_s": 0.546, "by_temperature_w_per_m_k": {"100 K": 0.489, "150 K": 0.797, "200 K": 1.04, "250 K": 1.22, "300 K": 1.36, "400 K": 1.54, "500 K": 1.64, "600 K": 1.7}}, "minimum_thermal_conductivity": {"method": "Cahill and Pohl's formula, for comparison, with the speeds of sound from Voigt's averages of VASP's r²SCAN+rVV10 elastic constants. For those a learned potential proposed how the ions follow a strain.", "known_error": "For about 75 oxides and nitrides, the value at 300 K was a median 1.0 times the measured one, and 0.7 to 1.6 for eight in ten. Such cells' Young's moduli average about a fifth under the measured ones, so the speeds are probably a tenth low.", "longitudinal_and_transverse_speeds_km_per_s": [7.34, 4.04], "at_300_k_w_per_m_k": 1.4, "at_high_temperature_w_per_m_k": 1.8}, "thermodynamics": {"method": "Our harmonic sums over the same r²SCAN+rVV10 modes of our DFT code, at constant volume.", "known_error": "They weren't checked against measurements. They leave out anharmonicity, expansion, the glass transition and the configurational entropy.", "heat_capacity_j_per_g_k": {"100 K": 0.19, "150 K": 0.335, "200 K": 0.466, "250 K": 0.573, "300 K": 0.658, "400 K": 0.775, "500 K": 0.846, "600 K": 0.89}, "vibrational_entropy_at_300_k_j_per_k_and_mole_of_atoms": 13.5, "zero_point_energy_mev_per_atom": 89.3}, "vibrations": {"method": "Our sums over the same harmonic r²SCAN+rVV10 modes and Allen–Feldman diffusivities of our DFT code, with the cells pooled. A participation ratio is 1 where all atoms share a mode's energy equally.", "known_error": "They weren't checked against measurements. In four cells of various glasses, VASP's wavenumbers agreed within about 5 cm⁻¹ (root mean square). So small a cell describes the lowest band poorly, and overstates a localised mode's participation ratio.", "columns": ["per cent of the modes", "their mean diffusivity in mm²/s", "per cent of the conductivity at 300 K", "their mean participation ratio at Γ", "per cent of the infrared intensity at Γ, by the Born charges of every cell"], "by_wavenumber_per_cm": {"0 to 100": [2.9, 0.979, 8.0, 0.14, 0.5], "100 to 200": [10.4, 0.654, 18.3, 0.41, 2.0], "200 to 300": [14.1, 0.636, 22.4, 0.49, 4.5], "300 to 400": [14.6, 0.598, 19.5, 0.49, 10.8], "400 to 500": [12.7, 0.54, 13.3, 0.47, 12.3], "500 to 600": [12.0, 0.425, 8.4, 0.43, 16.7], "600 to 700": [11.5, 0.305, 4.7, 0.37, 22.3], "700 to 800": [9.9, 0.289, 3.0, 0.31, 16.9], "800 to 900": [7.8, 0.272, 1.8, 0.24, 9.8], "900 to 1000": [3.8, 0.253, 0.6, 0.12, 3.8], "1000 to 1100": [0.3, 0.082, 0.0, 0.03, 0.5]}}, "dielectric_response": {"method": "Perturbation theory in r²SCAN+rVV10 by our DFT code, on a shifted 2×2×2 mesh, with the ions' part from the harmonic modes at Γ. One soft mode can dominate that part in a cell, so these are medians over every cell.", "known_error": "These weren't themselves checked against measurements. In 356 oxide cells both constants were a median 2% above those of a method in VASP, whose static constant erred by about 25% against measured oxides. That one was 1.6 to 1.8 times too high for five of nine films with much La or Zr, and only 0.4 to 0.6 of the four highest measured constants, those of Nb₂O₅, SrTa₂O₆, LaLuO₃ and a bismuth borate.", "electronic_dielectric_constant": 2.95, "static_dielectric_constant": 9.75, "mean_born_charges_e": {"Al": 2.79, "Hf": 4.44, "O": -1.89}}, "run_times": ["r²SCAN+rVV10 relaxation, perturbation theory with a field and Allen–Feldman sums in our DFT code, 6 runs (99 to 101 atoms): 357 to 382 s each on 16 vCPUs (AMD EPYC)."]}